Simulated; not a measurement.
{"formula": "Nb3O7F", "space_group": "Pnma", "property": "relaxed structure and formation energy", "method": {"name": "r²SCAN", "program": "dft", "known_error": "On oxides and halides in our tests, it missed measured formation enthalpies by 0.07 eV per atom and volumes by 1% on average. Its competing phases and elements may have used any of our builds. Put on one zero, their energies agreed within 0.13 meV per atom in nine of ten, but about one magnetic run in fifty ended in another state."}, "notes": ["A learned potential took the relaxation's first steps, and DFT finished it. No distortion of lower symmetry was looked for, except any that an order of spins or orbitals brings, so the crystal may be unstable against one.", "The hull is built from a list of measured and predicted phases of these elements, in the same method. Most of those were relaxed by a learned potential and then loosely by DFT, which in a few left the potential's cell as it was.", "In our tests the cohesive energies of 22 transition metals missed by 0.4 eV per atom on average, and a compound carries its elements' errors in proportion.", "A label such as Nb1 counts that element's sites, in the structure's order.", "The formation energy is relative to bcc Nb, O₂ molecules and F₂ molecules.", "The relaxed crystal is itself among the listed phases, one from the Materials Project.", "The gap in r²SCAN is typically 20 to 30% too narrow, by our tests."], "values": {"formation_energy_eV_per_atom": -2.937, "energy_above_hull_meV_per_atom": 28, "cohesive_energy_eV_per_atom": 6.58, "band_gap_eV": 2.87, "gap_is_direct": false, "least_direct_gap_eV": 2.94, "density_g_per_cm3": 4.37, "volume_Å3_per_atom": 14.14, "magnetic_order": "none", "dimensions_of_bonding": 3, "is_polar": false, "nearest_neighbours_Å": {"Nb–O": 1.78, "Nb–F": 2.17}, "neighbours": {"Nb1": "6 O at 1.83 to 2.09 Å [NbO₆ octahedron, uneven bonds, angles 78 to 97°]", "Nb2": "5 O (4 at 1.78 to 1.99 and 1 at 2.34 Å) and 1 F at 2.17 Å [NbO₅F octahedron, uneven bonds, angles 74 to 107°]", "O1 and O3": "2 Nb at 1.83 to 1.99 Å (159 to 168° apart)", "O2": "2 Nb at 1.78 and 2.09 Å (165° apart)", "O4": "3 Nb (2 at 1.99 and 1 at 2.34 Å, the nearest two 145° apart)", "F": "2 Nb at 2.17 Å (141° apart)"}, "shortest_distances_of_other_pairs_Å": {"Nb–Nb": 3.46}, "lowest_mixture_of_other_formulas": [{"formula": "Nb2O5", "space_group": "C2/c", "share_of_atoms": 0.636, "formation_energy_eV_per_atom": -2.889, "structure_is_from": "the Materials Project"}, {"formula": "NbO2F", "space_group": "P3_121", "share_of_atoms": 0.364, "formation_energy_eV_per_atom": -3.098, "structure_is_from": "our own calculations"}], "energy_above_that_mixture_meV_per_atom": 28}, "measured": ["Measured on Nb3O7F (Cmmm): band gap 3.39 eV (powder, UV-Vis diffuse reflectance).", "Measured on Nb3O7F (orthorhombic, Cmmm): density 4.37 g/cm³ (calculated from X-ray cell)."], "structure": {"cell": {"a": 15.712, "b": 10.428, "c": 3.798}, "sites": [["Nb", "4c", 0.0415, 0.25, 0.0326], ["Nb", "8d", 0.1652, 0.5542, 0.0008], ["O", "4c", 0.0287, 0.25, 0.5109], ["O", "8d", 0.0616, 0.6236, 0.9957], ["O", "8d", 0.1231, 0.1134, 0.0054], ["O", "8d", 0.2026, 0.5482, 0.5018], ["F", "4c", 0.2883, 0.25, 0.5037]], "relaxed_in": "r²SCAN", "before_relaxation": {"source": "a calculated one from the Alexandria database", "space_group": "Pnma", "cell": {"a": 15.979, "b": 10.572, "c": 3.865}, "sites": [["Nb", "4c", 0.0403, 0.25, 0.0425], ["Nb", "8d", 0.1658, 0.5537, 0.002], ["O", "4c", 0.0292, 0.25, 0.5155], ["O", "8d", 0.0624, 0.6248, 0.9936], ["O", "8d", 0.1214, 0.1125, 0.009], ["O", "8d", 0.2028, 0.5472, 0.5039], ["F", "4c", 0.2879, 0.25, 0.5075]]}}, "notes_on_the_results": {"notes": ["Through its 6 O, Nb1 shares corners with 6 Nb (Nb–O–Nb 159 to 168°). Through its 5 O and 1 F, Nb2 shares edges with 2 Nb, and corners with 5 Nb (Nb–O/F–Nb 141 to 165°).", "Another structure of this formula, one built by analogy with a form of Np₃O₇F, in space group Cm, lies 26 meV per atom below the crystal. That structure has a formation energy of −2.963 eV per atom and 12.3 Å³ per atom, and is listed with 11 atoms in its primitive cell. On its own mesh of k-points, that structure's gap is 3.0 eV in r²SCAN.", "No moments survive from a start with parallel spins.", "The band gap is indirect, from a point near k = (0, 0, 0.45) to Γ. The least direct gap lies at Γ. Here k is in the reciprocal axes of the conventional cell."]}, "run_times": {"relaxation_and_ground_state": ["The learned potential PET-MAD, first guess at the structure, which DFT may not use (44 atoms): 21 s on 4 vCPUs (AMD EPYC).", "r²SCAN single point (44 atoms, 20 k-points, spin-polarised): 20 s on 16 vCPUs (AMD EPYC).", "r²SCAN relaxation, 2 runs (44 atoms): 13 s (60 k-points, 2 steps) and 20 s (20 k-points, 9 steps) on 16 vCPUs (AMD EPYC).", "r²SCAN single point with band energies, 3 runs (44 atoms, 20 k-points): from 12 s (bands at 15 k-points) to 21 s (bands at 46 k-points) on 16 vCPUs (AMD EPYC), summing to 45 s.", "Together these used 28 vCPU-minutes."]}}